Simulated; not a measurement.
{"formula": "C", "space_group": "P6_3/mmc", "property": "electric field gradients and quadrupole couplings", "method": {"name": "r²SCAN+rVV10", "program": "dft", "known_error": "In our tests on 74 crystals, 83 quadrupole couplings of various elements lay typically 10% from the measured ones, and within 25% four times in five, though small ones can be far off."}, "notes": ["The gradients are for atoms at rest. Vzz is the tensor's principal value of largest size. A site's number counts its element's sites in the structure's order."], "caution": "The crystal's structure or ground state is in some doubt; see the notes after the results.", "structure": {"cell": {"a": 2.455, "c": 6.679}, "sites": [["C", "2b", 0, 0, 0.25], ["C", "2c", "1/3", "2/3", 0.25]], "relaxed_in": "r²SCAN+rVV10", "starting_structure": "a measured one from the Crystallography Open Database"}, "values": {"sites": {"C1": {"Vzz_1e21_V_per_m2": 2.61, "asymmetry": 0.0, "Vzz_axis": "along c"}, "C2": {"Vzz_1e21_V_per_m2": 2.39, "asymmetry": 0.0, "Vzz_axis": "along c"}}}, "ground_state": {"method": "r²SCAN+rVV10", "program": "dft", "energy_above_hull_meV_per_atom": 0, "magnetic_order": "none"}, "notes_on_the_results": {"notes": ["By Löwdin's projections, C1's p orbital along the axis of Vzz holds 0.99 electrons, and the two across it 1.03 each on average; C2's p orbital along the axis of Vzz holds 1.00 electrons, and the two across it 1.03 each on average. These counts move charge from anions to cations, so they compare only between sites with like neighbours, and to about 0.03 electron. So small an imbalance says little about the gradient.", "The remaining notes are on the crystal's structure and ground state.", "The ground state's bands, in r²SCAN+rVV10, touch or overlap only slightly, and that functional can close a real gap."]}, "run_times": {"this_property": ["r²SCAN+rVV10 single point with electric field gradients (4 atoms, 34,425 k-points): 3 s on 16 vCPUs (AMD EPYC).", "r²SCAN+rVV10 single point with electric field gradients (4 atoms, 13,068 k-points): 5 s on 4 vCPUs (AMD EPYC).", "r²SCAN+rVV10 single point (4 atoms, 7,290 k-points): 4 s on 4 vCPUs (AMD EPYC).", "Together these used 84 vCPU-seconds."]}}